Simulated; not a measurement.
{"formula": "LaCoAl", "space_group": "Pnma", "property": "plasma frequency and Fermi velocity", "method": {"name": "r²SCAN", "program": "The DFT code and BoltzTraP2 26.3.1", "known_error": "In our tests on 28 metals, its plasma frequencies missed the measured ones by 13% in the median and were mostly too high, most of all in the magnets Fe and FeSn, at 1.7 and 2.6 times the measured."}, "notes": ["BoltzTraP2 interpolated the bands from 7728 irreducible k-points. The sums over the Fermi surface are at 300 K, without spin–orbit coupling. The plasma frequency is Drude's, unscreened. All electrons are taken to have one mean free path λ, which isn't calculated. Correlations that make electrons heavier are left out.", "These are the figures of the magnetic order that is given, and can change much with that order.", "The remaining notes are on the crystal's structure and ground state.", "r²SCAN puts the magnetic metals Cr, Fe and Co too low in energy beside many of their compounds, so one that has been made can seem unstable, most of all where that element is among its competing phases."], "caution": "The crystal's structure or ground state is in some doubt; see the notes after the results.", "structure": {"cell": {"a": 6.877, "b": 4.185, "c": 8.06}, "sites": [["La", "4c", 0.0423, 0.25, 0.1747], ["Co", "4c", 0.2721, 0.25, 0.8758], ["Al", "4c", 0.123, 0.25, 0.5546]], "relaxed_in": "r²SCAN", "starting_structure": "a calculated one from the Alexandria database"}, "values": {"plasma_frequency_eV": 2.42, "rms_fermi_velocity_1e5_m_per_s": 2.53, "resistivity_times_mean_free_path_1e-16_ohm_m2": 23.6, "lowest_plasma_frequency_eV": 1.95, "highest_plasma_frequency_eV": 2.72, "resistivity_times_mean_free_path_along_best_axis_1e-16_ohm_m2": 19.8, "resistivity_times_mean_free_path_along_worst_axis_1e-16_ohm_m2": 34.1}, "ground_state": {"method": "r²SCAN", "program": "dft", "energy_above_hull_meV_per_atom": 140, "magnetic_order": "antiferromagnetic", "kind_of_order_is_decided_in_this_method": false}, "notes_on_the_results": {"notes": ["The plasma frequency is 2.72 eV along a, 2.51 along b and 1.95 along c, with a root mean square of 2.42. On their own k-mesh, these sums have 0.67 states per eV and atom at the Fermi level.", "The resistivity times λ is 19.8 × 10⁻¹⁶ Ω m² along a, 21.2 along b and 34.1 along c, with a harmonic mean of 23.6.", "The remaining notes are on the crystal's structure and ground state.", "Another structure of this formula, one built by analogy with a form of CeCoAl, in space group C2/m, lies 87 meV per atom below the crystal.", "The magnetic order is undecided, since the lowest states are too close to rank with confidence. Only some starts reach its moments, and DFT often gives such a metal moments that the real one lacks, so this one's may not be real."]}, "run_times": {"this_property": ["r²SCAN single point with band energies, 42 runs (24 atoms, 192 k-points, spin-polarised): from 74 s (bands at 54 k-points) to 8.0 min (bands at 320 k-points) on 16 vCPUs, summing to 1.9 h.", "BoltzTraP2, band interpolation and Boltzmann transport, 5 runs (24 atoms, 24 bands): from 3 s (54 irreducible k-points) to 40 s (2,580 irreducible k-points) on 4 vCPUs (Intel Xeon), summing to 56 s.", "BoltzTraP2, band interpolation and Boltzmann transport (24 atoms, 24 bands, 7,728 irreducible k-points): 2.1 min on 32 vCPUs (AMD EPYC).", "Together these used 32 vCPU-hours."]}}